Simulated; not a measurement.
{"material": "amorphous Sc₀.₆Ti₀.₄O₁.₇ on monolayer MoS₂", "family": "amorphous insulators on monolayer channels", "design": {"channel": "MoS2", "host": "Sc", "guest": "Ti", "share": 0.4, "nitrogen": 0}, "what": "one periodic stack of amorphous Sc₀.₆Ti₀.₄O₁.₇ and monolayer MoS₂, with two interfaces", "formula": "Mo12Sc26Ti17H8O77S24", "method": "A stack is periodic, with one perfect trigonal prismatic sheet of 12 formula units between the two faces of a film of the insulator. The film was melted and quenched alone by the learned potential PET-MAD, with every mass set to 25 u, and four hydrogens on each face, which extra anions balance (two H₂O in an oxide). Restraints kept it within 21 Å, the anions apart, and each hydrogen on an anion near its face. That potential, with D3's dispersion, laid the sheet on the film and set the stack's height. Then r²SCAN+rVV10 relaxed its atoms for up to about eight steps at Γ, and r²SCAN at one other k-point lined up the sheet and the film's middle by the potentials at their atoms. The insulator's edges are medians over 6 cells of the glass alone, which PET-MAD quenched and r²SCAN relaxed. They are from PBE0 with 1/ε∞ of exact exchange, in one snapshot of PET-MAD's zero-point and 300 K vibrations. The sheet is cut from the 2H crystal, as r²SCAN+rVV10 relaxes that. Its edges are the free sheet's in HSE06, each moved as spin–orbit coupling moves r²SCAN's. The code is our DFT code, but for the crystal, the spin–orbit shifts and the glass's ε∞, which are VASP's.", "check_against_measurements": {"summary": "This method failed its check, against 20 barriers for holes by photoemission on MoS₂ and WS₂ of one or more layers. A change of insulator was 1.31 eV off (root mean square), where 0.5 was allowed and predicting no change gives 1.28. The values were 1.0 eV off, and the worst, one each of TiO₂ and ZnO, 2.5 eV. Three changes of channel on silica were 0.95 eV off, against 0.57. Six conduction edges by internal photoemission were from 0.4 eV too low to 1.4 eV too high. These figures are from before hydrogen was tethered to the anions in the melt. The channel's gap, which the barrier for electrons subtracts, is unchecked, as are the density, the permittivity and the bonds.", "properties": {}}, "caveats": ["The barriers rest on the dipoles of the film's faces, which the potential and the assumed amount of hydrogen set, and the standard errors leave that out. The potential feels no long-range field, and nothing keeps a film unpolarised. So a stack's barriers are for the film's middle, between faces whose own can differ by 2 eV. An insulator that is grown on a sheet may meet it quite differently, and its screening of the sheet's gap isn't included.", "A stack has a gap if r²SCAN gives it over 0.3 eV at its one k-point. The others are averaged in, and the mean is unsound if they are the majority.", "By our own rule, a cell is partly crystallised if its cations' strongest Bragg peak is over half a perfect crystal's. Glassy ones have 0.15 to 0.4 of it, and some lie between.", "The hybrid's gaps of these glasses can miss those of real films by about 2 eV either way. Silica's is 9.9 eV against a measured 8.9 (Afanas'ev and Stesmans, 2000).", "The quick quench leaves defects in some films, such as molecules of water, or silicon with under four anions."], "this_stack": {"electron_barrier_ev": 1.645, "hole_barrier_ev": 1.5, "r2scan_gap_at_one_k_point_ev": 2.083}, "mean_of_all_stacks": {"electron_barrier_ev": 1.557, "hole_barrier_ev": 1.588, "percent_with_a_gap": 100.0}, "partly_crystallised": false, "strongest_bragg_peak_of_the_cations": 0.224, "closest_pair_across_without_hydrogen": {"atoms": "S–O", "angstrom": 2.99}, "hydrogens_on_no_anion": 0, "oxygens_with_two_or_more_hydrogens": 0, "quench_ps": 15.0, "structure_from_learned_potential": {"lattice_angstrom": [[11.0, 0.0, 0.0], [-5.5, 9.526, 0.0], [0.0, 0.0, 21.65]], "sites_fractional": [["Mo", 0.1923, 0.6624, 0.068], ["S", 0.8574, 0.328, 0.995], ["S", 0.8575, 0.3286, 0.1388], ["Mo", 0.3572, 0.9938, 0.0671], ["S", 0.0237, 0.6613, 0.9968], ["S", 0.0226, 0.6618, 0.1389], ["Mo", 0.1908, 0.1609, 0.0667], ["S", 0.8576, 0.8285, 0.9948], ["S", 0.8567, 0.8285, 0.1387], ["Mo", 0.3605, 0.4948, 0.0672], ["S", 0.0244, 0.1611, 0.9949], ["S", 0.0245, 0.1611, 0.1391], ["Mo", 0.5255, 0.8285, 0.0679], ["S", 0.1942, 0.4956, 0.9976], ["S", 0.1929, 0.4932, 0.1383], ["Mo", 0.5231, 0.3273, 0.0659], ["S", 0.1911, 0.9937, 0.9952], ["S", 0.191, 0.9956, 0.1389], ["Mo", 0.6905, 0.6622, 0.0666], ["S", 0.3566, 0.3276, 0.9943], ["S", 0.3574, 0.3273, 0.1385], ["Mo", 0.8574, 0.9948, 0.067], ["S", 0.5245, 0.6623, 0.9951], ["S", 0.5255, 0.6616, 0.1395], ["Mo", 0.6915, 0.1608, 0.0668], ["S", 0.3594, 0.828, 0.9962], ["S", 0.3586, 0.8291, 0.14], ["Mo", 0.8562, 0.4938, 0.0671], ["S", 0.524, 0.1596, 0.9948], ["S", 0.525, 0.1613, 0.1376], ["Mo", 0.024, 0.8292, 0.0672], ["S", 0.691, 0.4953, 0.9946], ["S", 0.6888, 0.4949, 0.138], ["Mo", 0.024, 0.3268, 0.0672], ["S", 0.6906, 0.9941, 0.9952], ["S", 0.6926, 0.9964, 0.1394], ["Sc", 0.4918, 0.8488, 0.599], ["O", 0.918, 0.2419, 0.4234], ["O", 0.5398, 0.441, 0.852], ["Ti", 0.9587, 0.6099, 0.732], ["Ti", 0.0403, 0.9669, 0.6946], ["O", 0.8966, 0.0126, 0.391], ["Sc", 0.7938, 0.9812, 0.6038], ["Sc", 0.7174, 0.6764, 0.6692], ["O", 0.2806, 0.1043, 0.3297], ["O", 0.9232, 0.7943, 0.3518], ["Ti", 0.3605, 0.1976, 0.6964], ["O", 0.408, 0.0455, 0.6657], ["Sc", 0.056, 0.8967, 0.5561], ["O", 0.8723, 0.2573, 0.28], ["O", 0.6528, 0.7664, 0.4224], ["O", 0.3982, 0.6308, 0.7498], ["Sc", 0.9294, 0.4418, 0.3085], ["O", 0.0172, 0.5764, 0.6568], ["O", 0.3802, 0.3481, 0.7466], ["O", 0.6528, 0.1665, 0.4891], ["O", 0.6431, 0.6181, 0.329], ["O", 0.6244, 0.0556, 0.3755], ["O", 0.7702, 0.5229, 0.6934], ["O", 0.4999, 0.3744, 0.3788], ["Ti", 0.985, 0.1278, 0.4608], ["O", 0.2426, 0.9904, 0.5144], ["O", 0.8448, 0.5148, 0.8053], ["O", 0.8055, 0.3394, 0.6204], ["O", 0.1696, 0.3966, 0.6531], ["O", 0.4145, 0.8619, 0.7991], ["O", 0.9232, 0.8472, 0.4829], ["O", 0.0227, 0.8872, 0.8488], ["O", 0.407, 0.699, 0.296], ["O", 0.0817, 0.329, 0.5155], ["O", 0.0405, 0.7058, 0.5289], ["Sc", 0.9514, 0.7068, 0.4279], ["Ti", 0.5469, 0.5539, 0.4079], ["O", 0.6099, 0.0247, 0.7348], ["O", 0.8204, 0.0567, 0.5107], ["Ti", 0.5391, 0.8284, 0.7483], ["O", 0.3615, 0.0556, 0.8489], ["O", 0.2136, 0.0088, 0.7436], ["O", 0.6991, 0.3331, 0.3547], ["O", 0.439, 0.9223, 0.5254], ["Ti", 0.1249, 0.2479, 0.5887], ["O", 0.4209, 0.1182, 0.4277], ["O", 0.9322, 0.0059, 0.7474], ["Ti", 0.5177, 0.072, 0.807], ["Sc", 0.7208, 0.7235, 0.5076], ["O", 0.5678, 0.3381, 0.5207], ["Ti", 0.2518, 0.5295, 0.3119], ["Ti", 0.5086, 0.8609, 0.3391], ["O", 0.9391, 0.189, 0.621], ["O", 0.1788, 0.1419, 0.6565], ["O", 0.1863, 0.5833, 0.4699], ["O", 0.1, 0.4489, 0.3635], ["Sc", 0.4569, 0.1225, 0.5192], ["Sc", 0.6527, 0.4399, 0.7711], ["O", 0.9023, 0.8823, 0.6279], ["Sc", 0.3469, 0.5701, 0.6554], ["O", 0.2612, 0.3845, 0.2836], ["Ti", 0.6618, 0.4581, 0.3068], ["Sc", 0.5051, 0.1518, 0.3443], ["Sc", 0.6085, 0.962, 0.469], ["O", 0.0557, 0.4962, 0.7598], ["O", 0.5193, 0.2971, 0.2652], ["O", 0.683, 0.875, 0.8052], ["Sc", 0.3069, 0.5048, 0.5025], ["O", 0.697, 0.9056, 0.3081], ["Sc", 0.8865, 0.543, 0.5838], ["O", 0.6864, 0.16, 0.8428], ["O", 0.6563, 0.0617, 0.6081], ["O", 0.0616, 0.0909, 0.5408], ["Sc", 0.212, 0.0192, 0.4222], ["O", 0.8175, 0.5237, 0.2671], ["Ti", 0.5136, 0.4361, 0.574], ["Sc", 0.2307, 0.6348, 0.814], ["O", 0.5389, 0.2237, 0.7526], ["Sc", 0.6417, 0.186, 0.6738], ["Sc", 0.8184, 0.2308, 0.5469], ["O", 0.3541, 0.7768, 0.6721], ["O", 0.1488, 0.7593, 0.7613], ["O", 0.3523, 0.6438, 0.5704], ["O", 0.6445, 0.6253, 0.7684], ["O", 0.8795, 0.4221, 0.5078], ["O", 0.7351, 0.6027, 0.5793], ["O", 0.4395, 0.967, 0.2924], ["O", 0.9554, 0.2118, 0.8422], ["Sc", 0.2442, 0.7843, 0.4867], ["Sc", 0.983, 0.3741, 0.6752], ["O", 0.4358, 0.8165, 0.4155], ["Ti", 0.2619, 0.8762, 0.69], ["O", 0.1612, 0.8209, 0.4136], ["O", 0.9263, 0.5147, 0.4012], ["O", 0.831, 0.2597, 0.7359], ["Sc", 0.2951, 0.3003, 0.3572], ["Sc", 0.8026, 0.0852, 0.7815], ["O", 0.3562, 0.4994, 0.3989], ["O", 0.1996, 0.7695, 0.8769], ["O", 0.9235, 0.7715, 0.7309], ["Sc", 0.9061, 0.371, 0.8243], ["O", 0.0674, 0.4995, 0.8789], ["O", 0.1228, 0.5661, 0.2631], ["Ti", 0.1867, 0.9073, 0.8263], ["O", 0.4844, 0.2889, 0.6351], ["O", 0.1662, 0.182, 0.4252], ["O", 0.5165, 0.5468, 0.6426], ["O", 0.5139, 0.5492, 0.4992], ["O", 0.6335, 0.8268, 0.6726], ["Sc", 0.837, 0.817, 0.8021], ["Ti", 0.78, 0.8242, 0.3565], ["O", 0.7305, 0.5729, 0.4434], ["O", 0.6372, 0.8314, 0.5472], ["Ti", 0.0219, 0.4393, 0.4428], ["Ti", 0.4322, 0.5007, 0.7984], ["O", 0.3195, 0.3592, 0.5631], ["Sc", 0.816, 0.1187, 0.342], ["Sc", 0.7102, 0.377, 0.4491], ["O", 0.1256, 0.8643, 0.6417], ["O", 0.3088, 0.502, 0.8487], ["H", 0.5328, 0.2724, 0.2238], ["H", 0.3701, 0.9174, 0.2612], ["H", 0.232, 0.0602, 0.2921], ["H", 0.1451, 0.6215, 0.2262], ["H", 0.1169, 0.7072, 0.9006], ["H", 0.1095, 0.4573, 0.9037], ["H", 0.483, 0.3605, 0.8778], ["H", 0.05, 0.2283, 0.8421]]}, "structure_after_r2scan": {"lattice_angstrom": [[11.0, 0.0, 0.0], [-5.5, 9.526, 0.0], [0.0, 0.0, 21.65]], "sites_fractional": [["Mo", 0.19, 0.6403, 0.0675], ["S", 0.8565, 0.3066, 0.9942], ["S", 0.8559, 0.307, 0.1389], ["Mo", 0.356, 0.9729, 0.0668], ["S", 0.0224, 0.6408, 0.9962], ["S", 0.0215, 0.64, 0.1389], ["Mo", 0.1896, 0.1403, 0.0668], ["S", 0.8562, 0.8074, 0.9946], ["S", 0.8556, 0.8068, 0.1394], ["Mo", 0.358, 0.4736, 0.0672], ["S", 0.0227, 0.1401, 0.9948], ["S", 0.023, 0.1402, 0.1395], ["Mo", 0.5237, 0.8068, 0.0679], ["S", 0.1917, 0.4735, 0.9967], ["S", 0.1905, 0.4723, 0.1391], ["Mo", 0.5224, 0.3062, 0.0657], ["S", 0.1896, 0.9735, 0.9949], ["S", 0.19, 0.9742, 0.1394], ["Mo", 0.6897, 0.6405, 0.0667], ["S", 0.3556, 0.3067, 0.994], ["S", 0.3567, 0.3063, 0.1387], ["Mo", 0.8562, 0.9736, 0.0671], ["S", 0.5235, 0.6411, 0.9948], ["S", 0.524, 0.6398, 0.1399], ["Mo", 0.6904, 0.1402, 0.0665], ["S", 0.3578, 0.8063, 0.9955], ["S", 0.3563, 0.8071, 0.1398], ["Mo", 0.8556, 0.4726, 0.0666], ["S", 0.5227, 0.1387, 0.9941], ["S", 0.5236, 0.1401, 0.138], ["Mo", 0.0227, 0.8078, 0.0673], ["S", 0.69, 0.4739, 0.994], ["S", 0.6882, 0.4726, 0.1377], ["Mo", 0.0226, 0.3064, 0.0672], ["S", 0.6893, 0.9725, 0.9948], ["S", 0.6906, 0.9747, 0.1395], ["Sc", 0.493, 0.8556, 0.5985], ["O", 0.9186, 0.2478, 0.4237], ["O", 0.5341, 0.4428, 0.8519], ["Ti", 0.9553, 0.6152, 0.7324], ["Ti", 0.0392, 0.9723, 0.695], ["O", 0.8934, 0.0159, 0.3925], ["Sc", 0.7942, 0.9889, 0.6044], ["Sc", 0.7168, 0.6837, 0.6692], ["O", 0.2828, 0.1114, 0.3296], ["O", 0.9278, 0.8042, 0.3525], ["Ti", 0.3576, 0.2023, 0.6962], ["O", 0.4051, 0.052, 0.667], ["Sc", 0.0568, 0.9051, 0.5567], ["O", 0.8794, 0.268, 0.2808], ["O", 0.6571, 0.7697, 0.4222], ["O", 0.3962, 0.6364, 0.7496], ["Sc", 0.9377, 0.4534, 0.308], ["O", 0.0166, 0.5838, 0.6572], ["O", 0.3775, 0.3545, 0.7453], ["O", 0.6543, 0.173, 0.488], ["O", 0.647, 0.6228, 0.3294], ["O", 0.6264, 0.0645, 0.3738], ["O", 0.7681, 0.5278, 0.6945], ["O", 0.5015, 0.3792, 0.3786], ["Ti", 0.9841, 0.1319, 0.4606], ["O", 0.2434, 0.9964, 0.5146], ["O", 0.8431, 0.5195, 0.8058], ["O", 0.8047, 0.3459, 0.6205], ["O", 0.1686, 0.4029, 0.653], ["O", 0.4102, 0.8681, 0.7981], ["O", 0.9245, 0.8529, 0.4834], ["O", 0.0194, 0.8914, 0.8486], ["O", 0.4117, 0.708, 0.2935], ["O", 0.0847, 0.3376, 0.5156], ["O", 0.0402, 0.7124, 0.5294], ["Sc", 0.9529, 0.7123, 0.4284], ["Ti", 0.5508, 0.5585, 0.4081], ["O", 0.6071, 0.0312, 0.7351], ["O", 0.82, 0.063, 0.5109], ["Ti", 0.5362, 0.8351, 0.7482], ["O", 0.3584, 0.0607, 0.8491], ["O", 0.2106, 0.0141, 0.7442], ["O", 0.7016, 0.3407, 0.3545], ["O", 0.4409, 0.9286, 0.5241], ["Ti", 0.1251, 0.2567, 0.5878], ["O", 0.4219, 0.1239, 0.4274], ["O", 0.9286, 0.0104, 0.747], ["Ti", 0.5153, 0.0789, 0.8072], ["Sc", 0.7215, 0.7291, 0.508], ["O", 0.5681, 0.3433, 0.5207], ["Ti", 0.2613, 0.5387, 0.3149], ["Ti", 0.5124, 0.8697, 0.3363], ["O", 0.9388, 0.1965, 0.6205], ["O", 0.1779, 0.1466, 0.6563], ["O", 0.1901, 0.5912, 0.4693], ["O", 0.104, 0.4534, 0.3642], ["Sc", 0.4577, 0.1278, 0.5185], ["Sc", 0.6505, 0.446, 0.7722], ["O", 0.9019, 0.8889, 0.6278], ["Sc", 0.3465, 0.5757, 0.6555], ["O", 0.2695, 0.3948, 0.2841], ["Ti", 0.6654, 0.4633, 0.3058], ["Sc", 0.5063, 0.1584, 0.3437], ["Sc", 0.6101, 0.9688, 0.4671], ["O", 0.0533, 0.5009, 0.7601], ["O", 0.5236, 0.3002, 0.2643], ["O", 0.6794, 0.88, 0.8055], ["Sc", 0.3098, 0.5125, 0.5024], ["O", 0.7001, 0.9138, 0.3073], ["Sc", 0.8862, 0.5485, 0.5836], ["O", 0.6845, 0.1664, 0.8426], ["O", 0.6556, 0.069, 0.6083], ["O", 0.0616, 0.0979, 0.5407], ["Sc", 0.213, 0.0244, 0.4219], ["O", 0.8225, 0.5322, 0.2671], ["Ti", 0.5149, 0.4411, 0.5747], ["Sc", 0.2274, 0.6382, 0.8137], ["O", 0.5373, 0.2308, 0.7531], ["Sc", 0.6412, 0.1938, 0.6741], ["Sc", 0.8181, 0.2368, 0.5471], ["O", 0.3562, 0.7847, 0.6724], ["O", 0.1455, 0.7646, 0.7616], ["O", 0.353, 0.6512, 0.5705], ["O", 0.642, 0.6303, 0.7692], ["O", 0.8814, 0.4287, 0.5077], ["O", 0.7344, 0.6075, 0.5799], ["O", 0.4376, 0.9737, 0.2914], ["O", 0.9533, 0.2165, 0.8414], ["Sc", 0.242, 0.7893, 0.4894], ["Sc", 0.9821, 0.3807, 0.6757], ["O", 0.4441, 0.8229, 0.4129], ["Ti", 0.2603, 0.8803, 0.691], ["O", 0.1633, 0.8264, 0.4146], ["O", 0.9299, 0.5212, 0.4008], ["O", 0.8287, 0.2642, 0.7357], ["Sc", 0.2968, 0.306, 0.3574], ["Sc", 0.7999, 0.0889, 0.7812], ["O", 0.3597, 0.5068, 0.3983], ["O", 0.1958, 0.7722, 0.8768], ["O", 0.9197, 0.7764, 0.7309], ["Sc", 0.903, 0.3745, 0.8244], ["O", 0.0658, 0.5024, 0.8793], ["O", 0.1332, 0.5779, 0.2655], ["Ti", 0.184, 0.9117, 0.8268], ["O", 0.4862, 0.2957, 0.6357], ["O", 0.165, 0.1862, 0.4246], ["O", 0.517, 0.5545, 0.6427], ["O", 0.5151, 0.5551, 0.4991], ["O", 0.6347, 0.8354, 0.6733], ["Sc", 0.8336, 0.8219, 0.802], ["Ti", 0.7807, 0.8281, 0.3552], ["O", 0.7329, 0.5774, 0.4445], ["O", 0.6385, 0.8374, 0.5477], ["Ti", 0.0252, 0.4457, 0.4428], ["Ti", 0.4293, 0.5056, 0.7981], ["O", 0.3206, 0.3673, 0.5639], ["Sc", 0.8188, 0.1263, 0.3417], ["Sc", 0.7122, 0.3814, 0.4492], ["O", 0.1248, 0.8702, 0.6422], ["O", 0.3053, 0.5069, 0.8481], ["H", 0.5395, 0.2722, 0.2241], ["H", 0.3592, 0.9199, 0.2643], ["H", 0.2357, 0.0669, 0.2917], ["H", 0.1652, 0.6386, 0.2301], ["H", 0.1133, 0.7073, 0.9002], ["H", 0.11, 0.4589, 0.9017], ["H", 0.4755, 0.3603, 0.8764], ["H", 0.0473, 0.2315, 0.842]]}, "definitions": "The barrier for holes is the channel's valence edge less the insulator's, and that for electrons is the insulator's conduction edge less the channel's. By our own rule, the glass's valence edge passes over one filled level for every 20 anions, which in oxides usually puts it 0.2 to 0.7 eV under the highest, and with nitrogen can put it further. Its conduction edge passes over up to as many empty levels that are spread over fewer than ten atoms.", "run_times": ["r²SCAN and HSE06 on the channel in our DFT code, 2 runs (3 to 12 atoms): 8 to 30 s each on 16 vCPUs (AMD EPYC, Intel Xeon).", "melt, quench and vibrations of the glass with PET-MAD, 6 runs (108 atoms): 1,281 to 2,616 s each on 4 vCPUs (AMD EPYC, Intel Xeon).", "r²SCAN relaxation of the glass in our DFT code, 6 runs (108 atoms): 129 to 663 s each on 16 vCPUs (AMD EPYC, Intel Xeon).", "levels of the glass in our DFT code, once with HSE06 and twice with dielectric-dependent PBE0, 6 runs (108 atoms): 391 to 522 s each on 16 vCPUs (AMD EPYC, Intel Xeon).", "melt and quench of the film with PET-MAD, 16 runs (128 atoms): 1,856 to 2,106 s each on 4 vCPUs (AMD EPYC).", "relaxation of the sheet on the film with PET-MAD and D3, 16 runs (164 atoms): 491 to 1,086 s each on 4 vCPUs (AMD EPYC).", "r²SCAN+rVV10 relaxation of the stack in our DFT code, 16 runs (164 atoms): 78 to 210 s each on 16 vCPUs (AMD EPYC, Intel Xeon)."]}